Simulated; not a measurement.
{"formula": "GaAlP2", "space_group": "R3m", "property": "self-trapping of a carrier as a small polaron", "of": {"carrier": "hole"}, "method": {"name": "r²SCAN supercell at one k-point, searched from several distortions in PBEsol, with the carrier's self-interaction avoided by taking its energy from an orbital of the distorted, neutral cell and its forces from a run with a twentieth of it", "program": "VASP 6.6.1, with our DFT code for the permittivities", "known_error": "In 34 cases in oxides and halides, of which only three were free holes, it agreed with measurement on whether a carrier traps itself."}, "notes": ["The supercell has 48 atoms, and its images lie 10.2 Å apart. In that cell, at one mean-value k-point, away from Γ, VASP relaxed three starting distortions with PBEsol, in which none bound the hole, and then the likeliest of them with r²SCAN. In r²SCAN, at that k-point, the undistorted cell's highest filled orbital is 79% on P and 17% on Ga, counting only what lies within spheres about the atoms.", "A starting distortion around a single atom was calculated for P and Ga, and for no other element.", "The remaining notes are on the crystal's structure and ground state.", "The gap in r²SCAN is typically 20 to 30% too narrow, by our tests."], "structure": {"cell": {"a": 3.866, "c": 18.936}, "sites": [["Ga", "3a", 0, 0, 0], ["Al", "3a", 0, 0, 0.4997], ["P", "3a", 0, 0, 0.125], ["P", "3a", 0, 0, 0.6249]], "relaxed_in": "r²SCAN", "starting_structure": "a guess, made by putting other elements into another crystal's structure, and relaxing or resizing it with learned potentials"}, "values": {"trapping_energy_eV": 0.0}, "ground_state": {"method": "r²SCAN", "program": "our DFT code", "energy_above_hull_meV_per_atom": 3, "magnetic_order": "none"}, "notes_on_the_results": {"notes": ["No self-trapped hole was found. From the likeliest starting structure it spread too far to count as localised in both functionals, even when the forces that it exerts on the atoms were artificially increased. So the trapping energy is given as 0. A large polaron, wider than the cell, isn't ruled out."]}, "run_times": {"this_property": ["Our DFT code, r²SCAN single point (4 atoms, 108 k-points): 4 s on 4 vCPUs (AMD EPYC).", "Our DFT code, r²SCAN DFPT Γ-point phonons, permittivity and Born charges with their ground state (4 atoms, 196 k-points, further k-points of its own for the field's response): 23 s on 4 vCPUs (AMD EPYC)."]}}